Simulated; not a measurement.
{"material": "amorphous SiO₂/largely crystalline HfO₂ with an oxide layer of In, at 10.9×10¹⁴ cations/cm²", "family": "thinner and thicker dipole layers between amorphous silica and largely crystalline hafnia", "design": {"dopant": "In", "codopant": null, "share": 50, "cations": 12}, "added_cations_1e14_per_cm2": {"In": 10.88}, "method": "Learned potentials made this structure. NEP89 quenched the two films, and PET-MAD relaxed them, and then, with every mass set to 25 u, melted the middle of the stack at 5000 K, held it at 3200 K for 4.5 ps, cooled it to 1400 K in 9 ps and then to 100 K, and relaxed it. r²SCAN at 500 eV (PAW, Γ point, dipole correction) then relaxed it for up to 12 steps, towards 0.12 eV/Å. Atoms tagged 0 stayed where the potentials put them, and those tagged 2 moved as one body. The undoped stacks' and crystalline oxides' values were calculated beforehand in the DFT code, with the same PAW files. A threshold shift is the vacuum step of a blank, which is the same stack with a layer of HfO₂, less this stack's. The blank's layer has as many cations as this one. What HSE06 adds to the blank is taken from a blank with eight. No cell was tested for whether bonds still join the silica to the hafnia.", "check_against_measurements": "At this dose the method failed its check. With La, Al and Y, mean shifts from the blank were 0.37 V off, where predicting no shift gives 0.29, though the three came out in the measured order. From the stack with no layer, which wasn't the check's zero, they were 0.20 V off. The measured values were interpolated or scaled from other doses, and the other elements and quantities are unchecked at this one. No measured shift was compared for In.", "limits": "There is no silicon channel, gate metal or fixed charge, and the layer was put at the interface by hand. The potentials have no explicit long-range electrostatics. PET-MAD's energies favour large dipoles more than r²SCAN's do, so it probably exaggerates differences between layers. The slab's free faces can set its gap. The melt's height is fixed by an assumed volume for each oxide, which the added thickness mostly repeats.", "note": "This is one small glass. Its step scatters from glass to glass by 0.6 to 1.2 V, depending on the layer, so only the mean of many is a prediction. A state's shares are as the DFT code divides it among the atoms, and another division would give other shares.", "zero_of_the_shifts": "The blank only adds HfO₂ to HfO₂, which should shift nothing, yet its vacuum step lies 0.41 ± 0.05 V from that of the stack with no layer, for an unknown cause. So the zero of these shifts is unsure by about that much, and those from the blank were mostly more negative than the measured ones. This layer's mean shift is negative from the blank and positive from the stack with no layer, so the calculation doesn't show which way it moves a threshold.", "threshold_shift_of_all_cells_V": {"mean": -0.212, "standard_error": 0.07, "cells": 126, "mean_from_the_stack_with_no_layer": 0.197}, "r2SCAN": {"vacuum_step_hafnia_less_silica_eV": -1.78, "slab_gap_eV": 2.483, "highest_filled_state_shares": {"O": 0.94, "Si": 0.02, "Hf": 0.02, "In": 0.02}, "lowest_empty_state_shares": {"O": 0.56, "Si": 0.01, "Hf": 0.03, "In": 0.4}, "threshold_shift_V": -1.012, "largest_force_left_eV_per_angstrom": 0.073, "dopants": {"In": {"effective_coordination_number": 4.83, "oxygen_bond_angstrom": 2.132, "share_of_its_oxygens_on_Si": 0.34, "share_of_its_oxygens_on_Hf": 0.58}}, "Si_O_Si_bridges": 42, "oxygens_on_one_Si": 13, "O_O_bonds": 0}, "structure_from_the_learned_potentials": {"cell_angstrom": [10.5, 10.5, 30.0], "elements": "O O O O O O Si O O O O Si O Si O O O O O O Si Si O O O Si O O Si Si O O Si O O O Si Si O O O Si O Si O Si O O O O O Si Si Si O O Si Si O Si O Si O Si O O O Si O O O Si O Hf Hf O O Hf O Hf Hf O O Hf O O Hf O O O O O Hf Hf Hf O O O O O O Hf O Hf O O O Hf O Hf O Hf Hf Hf O O Hf O O O O O O Hf O O O O O O O O Hf O O O Hf Hf O O Hf Hf O O In O O O In O In O O O O In In O In In O O O O In In O O O In In In O O", "tags": "011100101001001010101011100101000010110010110100011001110010010011011101122211221122222221111111222122221222111221111121211112221121122121222111111111111111111111111111111111", "positions_angstrom": [[5.513, 0.102, 5.444], [9.662, 0.627, 9.701], [10.026, 6.58, 12.287], [6.032, 6.831, 10.215], [1.048, 9.253, 6.207], [4.401, 6.578, 8.332], [4.333, 3.309, 9.512], [0.268, 1.223, 5.402], [2.078, 3.01, 17.298], [9.171, 1.807, 7.388], [7.974, 6.078, 5.274], [1.304, 3.96, 16.062], [6.774, 4.021, 6.253], [9.333, 6.546, 8.016], [8.119, 0.705, 11.861], [2.059, 8.61, 8.521], [9.452, 8.936, 11.058], [5.366, 3.629, 8.334], [9.262, 6.713, 9.669], [2.837, 3.448, 8.894], [5.116, 7.694, 9.234], [8.251, 4.642, 6.053], [4.545, 4.375, 10.732], [7.645, 7.367, 12.012], [4.302, 3.344, 13.175], [6.03, 10.327, 8.458], [4.247, 4.987, 6.29], [6.487, 0.269, 9.937], [10.263, 1.562, 8.541], [2.588, 8.586, 10.066], [8.074, 7.434, 7.461], [4.642, 2.486, 6.035], [9.298, 1.867, 5.768], [9.106, 3.44, 5.331], [0.16, 0.538, 12.175], [2.879, 0.58, 5.942], [5.854, 1.218, 11.115], [3.244, 7.343, 12.534], [4.71, 0.629, 7.917], [7.489, 8.835, 5.347], [1.738, 2.858, 14.847], [4.408, 0.924, 6.327], [2.49, 7.289, 11.063], [1.754, 0.606, 11.771], [7.22, 0.104, 7.404], [5.357, 3.94, 12.065], [5.75, 8.758, 8.22], [9.016, 5.047, 7.442], [2.831, 7.26, 6.386], [2.009, 1.865, 10.83], [1.996, 9.823, 10.865], [1.318, 0.357, 6.323], [1.547, 7.996, 7.113], [1.62, 3.226, 10.024], [3.076, 5.955, 13.398], [1.492, 4.317, 11.184], [7.268, 7.373, 6.028], [4.265, 6.544, 6.71], [4.633, 1.903, 10.256], [5.257, 3.793, 6.722], [1.049, 0.831, 7.86], [6.153, 6.79, 11.831], [5.643, 7.14, 6.068], [7.098, 10.354, 5.792], [6.47, 2.719, 11.761], [4.186, 8.753, 10.023], [0.276, 7.023, 7.396], [9.416, 0.037, 11.186], [6.155, 5.28, 12.483], [0.257, 2.971, 9.186], [8.124, 0.929, 5.13], [9.116, 7.348, 11.211], [2.142, 2.068, 20.943], [0.386, 1.935, 24.439], [0.386, 7.19, 24.437], [5.639, 3.088, 24.861], [4.266, 1.106, 15.97], [2.982, 1.144, 17.339], [9.14, 8.34, 24.862], [9.137, 9.775, 23.333], [0.289, 0.926, 20.685], [9.158, 10.134, 21.241], [2.131, 8.338, 24.863], [7.386, 7.192, 24.442], [7.386, 0.686, 22.853], [3.885, 0.686, 22.85], [2.136, 4.524, 23.34], [5.637, 8.34, 24.87], [9.137, 5.898, 24.811], [5.574, 4.82, 21.171], [0.451, 2.296, 19.16], [0.688, 7.451, 18.998], [1.937, 6.974, 14.981], [2.089, 8.75, 19.649], [7.35, 0.658, 20.761], [7.548, 4.526, 19.266], [7.39, 3.412, 23.046], [3.886, 5.937, 22.855], [0.389, 5.929, 22.858], [5.566, 4.511, 17.111], [0.388, 3.403, 23.048], [3.886, 7.188, 24.442], [5.633, 0.648, 24.807], [2.135, 9.773, 23.332], [5.812, 1.958, 20.407], [0.386, 8.653, 23.039], [2.139, 5.896, 24.812], [5.638, 4.529, 23.336], [0.014, 7.259, 15.583], [3.905, 0.985, 20.69], [2.45, 8.331, 13.537], [5.636, 9.776, 23.338], [9.14, 4.526, 23.339], [7.527, 5.924, 20.743], [2.094, 7.341, 21.116], [9.229, 4.777, 21.256], [2.091, 3.513, 19.457], [5.45, 10.009, 21.15], [2.134, 3.085, 24.868], [9.464, 1.095, 14.684], [3.887, 3.411, 23.051], [3.752, 4.965, 19.101], [2.173, 4.797, 21.147], [3.888, 6.16, 20.76], [3.76, 2.302, 19.032], [9.135, 0.645, 24.806], [3.887, 8.66, 23.053], [0.386, 0.679, 22.854], [6.712, 1.917, 14.894], [8.787, 1.96, 20.202], [7.385, 5.938, 22.858], [8.686, 6.964, 18.14], [5.462, 8.763, 19.271], [9.137, 3.088, 24.866], [5.634, 5.898, 24.81], [3.722, 7.585, 19.219], [7.387, 1.942, 24.435], [0.33, 6.186, 20.767], [7.385, 8.66, 23.051], [2.135, 0.643, 24.804], [3.885, 1.938, 24.436], [9.251, 3.418, 18.824], [2.187, 10.07, 21.194], [1.534, 0.17, 16.52], [0.025, 6.221, 17.403], [9.081, 7.289, 20.741], [0.353, 4.861, 19.178], [2.48, 0.79, 13.218], [8.109, 0.885, 16.237], [0.432, 10.018, 19.274], [5.571, 3.672, 19.139], [3.208, 7.621, 16.291], [4.875, 7.585, 12.442], [8.059, 2.647, 17.356], [8.471, 9.524, 16.908], [7.17, 4.024, 15.817], [4.638, 1.38, 14.03], [5.343, 0.424, 12.398], [0.976, 0.844, 14.702], [9.202, 8.783, 19.114], [0.851, 5.047, 14.499], [3.694, 10.198, 18.978], [5.792, 7.79, 17.562], [8.433, 3.947, 14.104], [2.167, 4.099, 13.084], [7.593, 7.701, 16.544], [7.268, 9.768, 19.291], [10.275, 4.145, 16.762], [7.697, 6.099, 15.327], [4.203, 6.17, 17.286], [8.168, 2.1, 13.319], [9.408, 5.827, 14.087], [5.903, 7.244, 20.48], [2.159, 5.344, 16.503]]}, "structure_after_r2SCAN": {"cell_angstrom": [10.5, 10.5, 30.0], "elements": "O O O O O O Si O O O O Si O Si O O O O O O Si Si O O O Si O O Si Si O O Si O O O Si Si O O O Si O Si O Si O O O O O Si Si Si O O Si Si O Si O Si O Si O O O Si O O O Si O Hf Hf O O Hf O Hf Hf O O Hf O O Hf O O O O O Hf Hf Hf O O O O O O Hf O Hf O O O Hf O Hf O Hf Hf Hf O O Hf O O O O O O Hf O O O O O O O O Hf O O O Hf Hf O O Hf Hf O O In O O O In O In O O O O In In O In In O O O O In In O O O In In In O O", "tags": "011100101001001010101011100101000010110010110100011001110010010011011101122211221122222221111111222122221222111221111121211112221121122121222111111111111111111111111111111111", "positions_angstrom": [[5.513, 0.102, 5.444], [9.678, 0.666, 9.733], [10.112, 6.635, 12.226], [6.074, 6.841, 10.192], [1.048, 9.253, 6.207], [4.401, 6.578, 8.332], [4.322, 3.315, 9.493], [0.268, 1.223, 5.402], [1.88, 3.176, 17.101], [9.171, 1.807, 7.388], [7.974, 6.078, 5.274], [1.107, 4.103, 15.858], [6.774, 4.021, 6.253], [9.333, 6.546, 8.016], [8.126, 0.655, 11.892], [2.059, 8.61, 8.521], [9.424, 8.938, 10.992], [5.366, 3.629, 8.334], [9.262, 6.689, 9.654], [2.837, 3.448, 8.894], [5.128, 7.691, 9.227], [8.251, 4.642, 6.053], [4.534, 4.388, 10.7], [7.696, 7.295, 12.013], [4.269, 3.371, 13.124], [6.03, 10.327, 8.458], [4.247, 4.987, 6.29], [6.48, 0.292, 9.929], [10.263, 1.562, 8.541], [2.615, 8.576, 10.04], [8.074, 7.434, 7.461], [4.642, 2.486, 6.035], [9.298, 1.867, 5.768], [9.106, 3.44, 5.331], [0.179, 0.468, 12.195], [2.879, 0.58, 5.942], [5.78, 1.209, 11.078], [3.269, 7.332, 12.459], [4.71, 0.629, 7.917], [7.489, 8.835, 5.347], [1.6, 2.923, 14.705], [4.408, 0.924, 6.327], [2.543, 7.24, 10.98], [1.763, 0.59, 11.733], [7.22, 0.104, 7.404], [5.338, 3.931, 12.024], [5.75, 8.758, 8.22], [9.016, 5.047, 7.442], [2.831, 7.26, 6.386], [1.934, 1.863, 10.795], [2.007, 9.809, 10.834], [1.318, 0.357, 6.323], [1.547, 7.996, 7.113], [1.597, 3.232, 9.978], [3.024, 5.976, 13.35], [1.455, 4.341, 11.114], [7.268, 7.373, 6.028], [4.265, 6.544, 6.71], [4.56, 1.899, 10.24], [5.257, 3.793, 6.722], [1.049, 0.831, 7.86], [6.189, 6.756, 11.802], [5.643, 7.14, 6.068], [7.098, 10.354, 5.792], [6.426, 2.693, 11.7], [4.213, 8.762, 10.029], [0.276, 7.023, 7.396], [9.415, 0.028, 11.19], [6.17, 5.246, 12.434], [0.241, 2.994, 9.136], [8.124, 0.929, 5.13], [9.152, 7.351, 11.167], [1.945, 2.296, 20.69], [0.179, 2.182, 24.155], [0.18, 7.437, 24.154], [5.432, 3.335, 24.577], [4.233, 1.232, 15.896], [2.844, 1.334, 17.148], [8.933, 8.586, 24.578], [8.93, 10.022, 23.05], [0.073, 1.152, 20.418], [8.944, 10.351, 20.962], [1.924, 8.584, 24.58], [7.179, 7.438, 24.159], [7.179, 0.932, 22.569], [3.678, 0.932, 22.567], [1.929, 4.771, 23.057], [5.43, 8.586, 24.586], [8.93, 6.144, 24.527], [5.371, 5.067, 20.898], [0.238, 2.536, 18.931], [0.474, 7.693, 18.712], [1.762, 7.071, 14.778], [1.884, 8.989, 19.366], [7.151, 0.88, 20.484], [7.321, 4.764, 18.998], [7.183, 3.659, 22.762], [3.679, 6.184, 22.572], [0.182, 6.175, 22.574], [5.365, 4.662, 16.838], [0.181, 3.649, 22.765], [3.679, 7.434, 24.158], [5.426, 0.894, 24.524], [1.928, 10.019, 23.048], [5.619, 2.184, 20.174], [0.179, 8.899, 22.755], [1.932, 6.142, 24.528], [5.431, 4.775, 23.053], [-0.178, 7.381, 15.33], [3.707, 1.212, 20.443], [2.445, 8.376, 13.367], [5.429, 10.023, 23.054], [8.933, 4.773, 23.056], [7.33, 6.18, 20.452], [1.872, 7.591, 20.836], [9.027, 5.005, 20.95], [1.891, 3.734, 19.218], [5.26, 10.228, 20.872], [1.927, 3.331, 24.585], [9.367, 1.225, 14.662], [3.68, 3.657, 22.768], [3.57, 5.197, 18.842], [1.978, 5.045, 20.878], [3.689, 6.403, 20.486], [3.583, 2.54, 18.817], [8.928, 0.892, 24.522], [3.68, 8.906, 22.769], [0.179, 0.925, 22.57], [6.612, 2.001, 14.751], [8.591, 2.191, 19.987], [7.178, 6.185, 22.574], [8.471, 7.101, 17.926], [5.266, 8.996, 18.986], [8.93, 3.334, 24.582], [5.428, 6.144, 24.526], [3.531, 7.836, 18.982], [7.18, 2.188, 24.151], [0.13, 6.439, 20.498], [7.178, 8.906, 22.768], [1.928, 0.89, 24.521], [3.678, 2.184, 24.153], [9.045, 3.656, 18.622], [1.987, 10.301, 20.913], [1.473, 0.24, 16.356], [-0.168, 6.39, 17.173], [8.883, 7.537, 20.483], [0.177, 5.093, 18.932], [2.483, 0.827, 13.17], [7.939, 1.009, 16.144], [0.216, 10.257, 19.006], [5.385, 3.879, 18.885], [2.988, 7.781, 16.09], [4.906, 7.532, 12.425], [7.835, 2.799, 17.206], [8.35, 9.613, 16.678], [6.995, 4.132, 15.612], [4.568, 1.392, 13.94], [5.295, 0.389, 12.348], [0.852, 0.906, 14.559], [9.0, 8.992, 18.81], [0.722, 5.095, 14.348], [3.508, 10.433, 18.726], [5.601, 7.967, 17.304], [8.325, 4.026, 13.942], [2.125, 4.123, 12.997], [7.401, 7.81, 16.311], [7.058, 10.025, 18.971], [10.068, 4.294, 16.56], [7.526, 6.191, 15.123], [4.021, 6.325, 17.03], [8.125, 2.156, 13.226], [9.267, 5.89, 13.938], [5.72, 7.489, 20.201], [1.958, 5.499, 16.336]]}, "run_times": ["melt and quench of 2 cells with the learned potential PET-MAD, 64 runs (174 atoms): 3,226 to 5,689 s each on 4 vCPUs (AMD EPYC, Intel Xeon).", "r²SCAN relaxation, 127 runs (174 atoms): 132 to 1,174 s each on 16 vCPUs (AMD EPYC, Intel Xeon).", "HSE06 single point, 4 runs (174 atoms): 539 to 1,012 s each on 16 vCPUs (AMD EPYC, Intel Xeon)."]}